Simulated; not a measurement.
{"formula": "In6TeO12", "space_group": "R-3", "property": "point defect", "of": {"defect": "In on Te's site"}, "method": {"name": "DD-RSH-CAM supercell at one k-point, with the atoms held where r²SCAN left them after a search in PBEsol, and corrected for its size", "program": "VASP 6.6.1, with our DFT code for the band gap and the permittivities, and pydefect 0.10.1 for the correction", "known_error": "This sort of defect wasn't checked systematically, but donors' levels deeper than 0.1 eV were 0.4 eV from measured ones on average, and anion vacancies' 0.2 eV."}, "notes": ["Charges from +3 to −3 were calculated, in a supercell of 76 atoms whose images lie 9.5 Å apart. There, at one mean-value k-point, away from Γ, VASP relaxed 30 defect structures with PBEsol, and then, with r²SCAN, the best at each charge that the defect held. A relaxation stops, often at its first step in the second functional, once it is predicted to gain under 4 meV more in the first or 8 meV in the second, and that gain is counted. One that runs out of steps may have up to 50 meV left. The size correction (after Kumagai and Oba) uses a static permittivity of 14.0 to 15.0 by axis.", "Each charge's spin was chosen at a k-point that splits degenerate levels, and in PBEsol unless another came close there, so a higher one may be the true one. Only the nearest neighbours are listed, so longer bonds may be left out.", "In our tests on nine oxides of Zn, Cd or main-group metals, DD-RSH-CAM's gap was always wider than the measured one, by 0.7 eV on average. So this gap may be too wide, and levels may lie nearer one edge or both than is given.", "The remaining notes are on the crystal's structure and ground state.", "The gap of an oxide of Zn, Cd, In or tetravalent Sn in r²SCAN is often half the real one."], "caution": "Some of these results are doubtful; see the notes after them.", "values": {"host_band_gap_eV": 3.94, "stable_charges": [0, -2, -3], "further_charges_may_be_stable": true, "transition_levels": [{"charges": "0/-2", "above_valence_band_eV": 1.36, "below_conduction_band_eV": 2.58}, {"charges": "-2/-3", "above_valence_band_eV": 2.59, "below_conduction_band_eV": 1.35}]}, "structure": {"cell": {"a": 9.479, "c": 9.016}, "sites": [["In", "18f", 0.0361, 0.2507, 0.6447], ["Te", "3a", 0, 0, 0], ["O", "18f", 0.0221, 0.2207, 0.3962], ["O", "18f", 0.0272, 0.1839, 0.8842]], "relaxed_in": "r²SCAN", "starting_structure": "a calculated one from the Materials Project"}, "ground_state": {"method": "r²SCAN", "program": "our DFT code", "energy_above_hull_meV_per_atom": 4, "magnetic_order": "none"}, "notes_on_the_results": {"notes": ["VASP then ran DD-RSH-CAM on eight of the defect's structures and on the perfect cell, with the atoms held. Those are the states that were stable in r²SCAN or might become so, and the hybrid hasn't tested any other charge. The valence-band top is the perfect cell's highest level, moved by r²SCAN's step from its k-point to the true top, and the gap of 3.9 eV is DD-RSH-CAM's by our DFT code. These values leave out spin–orbit coupling, which hardly changes the ground state's gap. DD-RSH-CAM's share of exact exchange falls from 100% at short range to 23% at long range, which is the inverse of the crystal's electronic permittivity, and is half way between at 0.3 Å.", "The study in r²SCAN has these doubts. At a charge of +3, but for the move of the valence-band top to HSE06's, holes are bound hardly more deeply than in the perfect crystal, if at all, and may lie on the host. So that charge isn't counted. Whether a charge more positive than 0 is stable isn't known, since that turns on an energy that this method can't give. The hybrid ran only on its structures, so a level beside a charge of +3 isn't settled here either.", "A charge of +1 or +3 isn't counted, since its last carriers may belong to the host, and stay near the defect only in so small a cell. But it may be a real state of the defect.", "As the Fermi level rises through the gap, the defect's charge seems to go from +3 to +1, then 0, then −2, then −3. (+3/+1) isn't settled, and came out 0.64 eV above the valence-band top and 3.30 eV below the conduction-band bottom. It takes more than one electron at once (negative U), and there the charge +2 lies 0.15 eV higher. (+1/0) isn't settled, and came out 0.85 eV above the valence-band top and 3.09 eV below the conduction-band bottom. (0/−2) lies 1.36 eV above the valence-band top and 2.58 eV below the conduction-band bottom. It takes more than one electron at once, but there the charge −1 lies 0.00 eV higher, so near that a negative U isn't shown. (−2/−3) lies 2.59 eV above the valence-band top and 1.35 eV below the conduction-band bottom.", "Counting from the valence-band top, the study from r²SCAN's energies, in HSE06's gap of 2.9 eV, has (+3/0) at 0.20 eV; (0/−1) at 0.35 eV; (−1/−2) at 1.52 eV; (−2/−3) at 1.80 eV. That puts (+3/0) 2.67 eV, (0/−1) 2.52 eV, (−1/−2) 1.35 eV and (−2/−3) 1.07 eV below HSE06's conduction-band bottom. Not all of that study's levels are settled.", "At a charge of −3, it has 6 O at 2.16 Å, where Te had 6 O at 1.94 Å. At a charge of −2, with one unpaired electron and 81% of the atoms' spin on one O, it has 6 O at 2.11 to 2.21 Å, where Te had 6 O at 1.94 Å. At a charge of 0, with three unpaired electrons and 73% of the atoms' spin on seven O, it has 6 O at 2.13 Å, where Te had 6 O at 1.94 Å. At a charge of +1, with four unpaired electrons, it has 6 O at 2.13 Å, where Te had 6 O at 1.94 Å. At a charge of +3, with six unpaired electrons, it has 6 O at 2.13 Å, where Te had 6 O at 1.94 Å.", "At a charge of +3, DD-RSH-CAM leaves a force of 1.5 eV/Å, net of any in the perfect cell, on an atom, so that state might gain up to some tenths of an eV by relaxing."]}, "run_times": {"this_property": ["Our DFT code, r²SCAN DFPT permittivity and Born charges with their ground state (19 atoms, 81 k-points, further k-points of its own for the field's response): 46 s on 16 vCPUs (AMD EPYC).", "Our DFT code, RPA@r²SCAN dielectric matrix at one q-point with its ground state (19 atoms, 4 k-points, 976 empty bands, 150 eV screening cutoff): 17 s on 16 vCPUs (AMD EPYC).", "Our DFT code, DD-RSH-CAM single point (19 atoms, 54 k-points): 69 s on 16 vCPUs (AMD EPYC).", "Our DFT code, DD-RSH-CAM's screened stand-in single point with band energies (19 atoms, 54 k-points, bands at 2 k-points): 1.7 min on 16 vCPUs (AMD EPYC).", "Our DFT code, HSE06 single point with band energies (19 atoms, 54 k-points, bands at 2 k-points): 71 s on 16 vCPUs (AMD EPYC).", "Our DFT code, r²SCAN single point with band energies (19 atoms, 100 k-points, bands at 4 k-points): 13 s on 4 vCPUs (AMD EPYC).", "Our DFT code, r²SCAN DFPT Γ-point phonons, permittivity and Born charges with their ground state (19 atoms, 81 k-points, further k-points of its own for the field's response): 58 s on 16 vCPUs (AMD EPYC).", "pydefect, finite-size charge corrections, 47 runs: 2 to 6 s each on 4 vCPUs, summing to 2.2 min.", "Its runs, timed or not, include those on the perfect crystal, and the semilocal search for the defect's structures."]}}